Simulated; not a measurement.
{"formula": "Nb2IrSi2", "space_group": "C2/m", "property": "optical response and colour of a metal", "method": {"name": "r²SCAN", "program": "dft", "known_error": "In our tests on 21 metals, its reflectance near 633 nm missed the measured one by 4 percentage points in the median, but by 19 to 28 in copper, TiN and AuAl₂, and in an earlier test by 38 in VN."}, "notes": ["The spectrum is that of independent particles, without local fields or spin–orbit coupling. The free electrons' damping isn't calculated, but taken as 0.1 eV. The transitions between bands are smeared by 0.1 eV, and their lifetimes, which would smooth peaks and dips, are left out.", "A reflectance is a flat surface's at normal incidence, and the colour is that of its mirror reflection in daylight. They and ε are means over polarisations. The film is free-standing and has that mean ε, and the sunlight is AM1.5G. The sphere is far smaller than the wavelength, and a value for a range is a mean over photon energy.", "The lowest plasmon is taken as the first energy at which ε₁ rises through zero with an ε₂ under 2, or under 5 if that zero is sharp. The strongest peak of energy loss can lie far higher. Over 8 eV ε₁ often grazes zero, so the plasmon can be many eV wide, and another zero could have counted. Its energy hasn't been tested against measurement."], "values": {"unscreened_plasma_energy_of_free_electrons_eV": 2.51, "least_unscreened_plasma_energy_over_polarisations_eV": 2.3, "polarisation_of_plasmon_and_onset": "in the direction in which the crystal conducts best", "lowest_plasmon_eV": 21.26, "interband_onset_eV": null, "reflectance_percent": {"450 nm": 53, "550 nm": 54, "633 nm": 56, "650 nm": 55}, "permittivity_at_633_nm": {"ε1": 7.1, "ε2": 27}, "interband_ε2": {"0.5 eV": 53, "0.75 eV": 45, "1 eV": 37, "1.25 eV": 34, "1.5 eV": 26, "2 eV": 26, "3 eV": 18, "5 eV": 10}, "colour_CIELAB": {"L*": 78, "a*": 1, "b*": 1, "C*": 2}, "sunlight_absorbed_by_an_opaque_piece_percent": 44, "daylight_through_a_10_nm_film_percent": 18, "width_of_hyperbolic_range_eV": 0.0, "absorption_of_a_small_sphere_in_water_um2_per_um3": {"400 to 700 nm": 11, "700 to 1350 nm": 4.0}, "mean_interband_ε2_from_800_to_2500_nm": 37}, "structure": {"cell": {"a": 10.043, "b": 3.79, "c": 9.169, "beta": 119}, "sites": [["Nb", "4i", 0.021, 0, 0.1834], ["Nb", "4i", 0.188, 0, 0.5992], ["Ir", "4i", 0.2865, 0, 0.1365], ["Si", "4i", 0.3664, 0, 0.9303], ["Si", "4i", 0.4733, 0, 0.614]], "relaxed_in": "r²SCAN", "starting_structure": "a calculated one from the Alexandria database"}, "ground_state": {"method": "r²SCAN", "program": "dft", "energy_above_hull_meV_per_atom": 88, "magnetic_order": "none"}, "notes_on_the_results": {"notes": ["The free electrons' plasma energy is 2.51 eV (2.7 along c, 2.5 perpendicular to the bc plane and 2.3 along b). The plasmon is given for light polarised in the direction in which the crystal conducts best. That polarisation's ε₁ first rises through zero at 0.61 eV, but with an ε₂ of 57 that is too damped to count as a plasmon. The lowest zero that is sharp, or has little loss, is the plasmon at 21.26 eV.", "For light polarised in the direction in which the crystal conducts best, the ε₂ of the transitions between bands is already over 1 at 0.3 eV, the lowest energy that is looked at, so no onset is given. A clear window, in which it stays under 1 just above the plasmon, is looked for only where the plasmon lies under 5 eV.", "The absorption of a small sphere of it in water has no strong, clear peak between 0.5 and 5 eV, but rises to 43 μm² per μm³ by 5 eV. The sphere's plasmon needs ε₁ near −3.5 and a small ε₂.", "From 6.21 eV to 7.36 eV, ε₁ is negative for one polarisation and positive for another, and that is the widest of several such stretches. But to count as hyperbolic it has to be larger in size than ε₂ in both, and no such range is 0.05 eV wide. Within that stretch it comes nearest at 6.81 eV, where ε is −2.2 + 12i along b and 2.2 + 11i at 10° from a."]}, "run_times": {"this_property": ["r²SCAN single point with independent-particle optics (10 atoms, 432 k-points, 216-point k-mesh for the optics, 129 bands, k·p interpolation between the k-points): 28 s on 16 vCPUs (AMD EPYC)."]}}